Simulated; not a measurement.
{"formula": "Ti4CoBi2", "space_group": "I4/mcm", "property": "phonon-limited electrical resistivity", "method": {"name": "An attempt at harmonic phonons and their coupling to each spin's electrons by linear response in PBEsol, without spin–orbit coupling", "program": "dft", "known_error": "It leaves out magnons and disorder of the spins, and in our tests it gave 0.24 to 0.79 times the measured resistivities of seven magnets that are ordered at 300 K, and Fe's current a polarisation of 21%, against 77% measured in a film (arXiv:2412.20531)."}, "notes": ["It's in PBEsol since we don't run r²SCAN's linear response on magnets."], "caution": "The crystal's structure or ground state is in some doubt; see the notes after the results.", "values": {"resistivity_300K_microohm_cm": null}, "structure": {"cell": {"a": 10.568, "c": 4.858}, "sites": [["Ti", "16k", 0.0809, 0.1926, 0], ["Co", "4a", 0, 0, 0.25], ["Bi", "8h", 0.1411, 0.6411, 0]], "relaxed_in": "r²SCAN", "starting_structure": "a calculated one from the Materials Project"}, "ground_state": {"method": "r²SCAN", "program": "dft", "energy_above_hull_meV_per_atom": 0, "magnetic_order": "antiferromagnetic", "kind_of_order_is_decided_in_this_method": false}, "notes_on_the_results": {"notes": ["No value is given. PBEsol loses its moments, so the response would be of another state than the ground state's. Either state may be the real one.", "The remaining notes are on the crystal's structure and ground state.", "The magnetic order is undecided, since the lowest states are too close to rank with confidence. DFT often gives a metal weak moments that the real one lacks, so this one's may not be real.", "In its magnetic order, a distortion shifts atoms by up to 0.01 Å, which is averaged out in the structure that is given."]}, "run_times": {"this_property": ["PBEsol single point (28 atoms, 24 k-points, spin-polarised): 54 s on 4 vCPUs (Intel Xeon).", "PBEsol single point, 2 runs (28 atoms, 180 k-points): 30 s and 44 s (spin-polarised) on 16 vCPUs (Intel Xeon).", "PBEsol relaxation (28 atoms, 80 k-points, 5 steps): 24 s on 16 vCPUs (Intel Xeon).", "Together these used 30 vCPU-minutes."]}}